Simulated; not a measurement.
{"formula": "AgMnScCl6", "space_group": "P-31c", "property": "magnetic ground state among collinear orders", "method": {"name": "r²SCAN+U (U = 1.7 eV on Mn)", "program": "dft", "known_error": "On oxides and halides with a U in our tests, it told rightly whether a magnet has a net moment or is an antiferromagnet in 158 of 184, missed measured ordered moments by 0.3 μB on average, and gave an order to 10 of 11 that really have none. Its competing phases and elements may have used any of our builds. Put on one zero, their energies agreed within 0.13 meV per atom in nine of ten, but about one magnetic run in fifty ended in another state."}, "notes": ["The moments are spins alone, and a site's is that within a sphere whose radius is about 0.4 of its atom's shortest bond.", "In our tests on five chlorides and bromides, the gap in r²SCAN with a U was up to 1.5 eV too narrow."], "caution": "Some of these results are doubtful; see the notes after them.", "structure": {"cell": {"a": 6.434, "c": 11.98}, "sites": [["Ag", "2b", 0, 0, 0], ["Mn", "2c", "1/3", "2/3", 0.25], ["Sc", "2d", "2/3", "1/3", 0.25], ["Cl", "12i", 0.0055, 0.3567, 0.6316]], "relaxed_in": "r²SCAN+U (U = 1.7 eV on Mn)", "starting_structure": "a calculated one from the Alexandria database"}, "values": {"magnetic_order": "antiferromagnetic", "kind_of_order_is_decided_in_this_method": true, "net_moment_μB_per_formula_unit": 0.0, "site_moments_μB": {"Mn": [4.49, -4.49]}, "list_of_orders": [{"order": "spins opposed in 2/3 of the Mn–Mn pairs at 6.43 Å and 2/3 at 7.05 Å", "energy_meV_per_magnetic_atom": -0.6}, {"order": "spins opposed in 2/3 of the Mn–Mn pairs at 6.43 Å and half at 7.05 Å", "energy_meV_per_magnetic_atom": -0.5}, {"order": "the ground state's order (spins opposed in none of the Mn–Mn pairs at 6.43 Å and all at 7.05 Å)", "energy_meV_per_magnetic_atom": -0.5}, {"order": "spins opposed in 2/3 of the Mn–Mn pairs at 6.43 Å and 1/3 at 7.05 Å", "energy_meV_per_magnetic_atom": -0.4}, {"order": "parallel spins", "energy_meV_per_magnetic_atom": 0}]}, "ground_state": {"method": "r²SCAN+U", "program": "dft", "energy_above_hull_meV_per_atom": 3}, "notes_on_the_results": {"notes": ["By their coarse meshes of k-points, the list's energies can be several meV off.", "The lowest orders that were compared lie within 1 meV per magnetic atom of each other, so in this method the crystal would order only below about 10 K, if at all, unless other pairs of spins couple more strongly.", "Spins are parallel out to 6.43 Å, and opposed in all of the Mn–Mn pairs at 7.05 Å and in all at 9.54 Å. The spins form alternating (001) layers, 6.0 Å apart. With its spins parallel, the net moment is 5.00 μB per formula unit, which counts the spin outside the spheres too.", "This is the lowest state found from six collinear starts. The list's distances and energies, per Mn, are from rougher runs with fewer k-points, on the structure relaxed from parallel spins. With the full k-points, and relaxed only where that promised a gain, this state lies 0.5 meV per Mn below parallel spins. Relaxing this order promised next to no gain, so its structure is the one to which the parallel start relaxed. The order that is lowest in the list has no final run to set against this one, so the pattern of the opposed spins is in doubt. The list leaves out further states, from −0.3 up."]}}